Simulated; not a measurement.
{"material": "Al0.67Sc0.33N with C on 2.08% of the anion sites and O on 2.08% of the anion sites, stress-free", "series": ["Wurtzites with 1 C on anion sites and 1 O on anion sites, in a cell of 48 formula units, stress-free: the host changes", "Al0.67Sc0.33N with n C on anion sites and n O on anion sites, in a cell of 48 formula units, stress-free: the number n changes"], "method": "Plane-wave PAW DFT in our DFT code, with static nuclei, in a neutral periodic cell of 48 formula units, Al32Sc16CN46O. Structures were searched with the learned potential PET-MAD, which also proposed the steps, and relaxed on r²SCAN+rVV10's forces at the k-point (¼, ¼, ¼). Values in r²SCAN, PBEsol and LDA are each relaxed again in that functional, on its own lattice, and HSE06's are single points on the r²SCAN+rVV10 structures. Energies, gaps and charges are taken on four k-points that include Γ, after a search for lower electronic states, which also tries spin in the main method, and in the others if the gap is narrow. A gap is between the last filled and the first empty level there, a defect's included. The smooth cutoff is centred at 570 eV, or 510 eV in HSE06. The cell's size and c/a are free, and it keeps its hexagonal shape. The cations are in one fixed quasi-random arrangement. Coordinations are Hoppe's effective ones, with their weighted bond lengths. The dopants' and vacancies' sites aren't searched again in the reversed state, so it can differ in energy. Uniform reversal is a climbing elastic band on which the columns of atoms along c are held in step. The atoms are otherwise free. A barrier is its top over the starting state. That top wasn't tested for a second unstable direction, so a lower way may lie beside it. The polarisation is half the charge that a reversal moves along c, by Berry phases. Those phases, and the images' and the reversed state's energies, are at (¼, ¼, ¼). The steepest slope is the field along c at which the band's own path would run downhill throughout. Nothing is relaxed in a field, so it only estimates the intrinsic coercive field. Real films switch by nuclei and moving walls, at lower fields. The free path holds no atoms, and its barrier depends on the cell's size. It was searched with PET-MAD, on which its way between the saddles rests. The other methods have only the saddle that is highest in the main one.", "known_errors": ["The checks against measurements give mean differences, for r²SCAN+rVV10 unless another method is named. Our marks were set beforehand. A value's is in brackets, and changes between compositions or stresses have to be within 50% of their size, with 80% going the right way.", "The polarisation, against the remanent one of AlScN, AlBN, AlYN, AlGdN, GaScN and ZnMgO films: 7% off on 15 values (mark 10%); the changes are 37% off; 6 of 6 go the right way. This met our marks.", "The steepest slope of a uniform reversal's energy against its polarisation, in stress-free cells, against alloy films' coercive fields: 4.0 times as large on 9 values (mark 50%). This missed our marks. In clamped AlScN it's 6 times. Films switch by nuclei and moving walls.", "That slope's relative changes, against those of coercive fields: the changes are 39% off; 12 of 14 go the right way. This met our marks.", "Barriers have no measured values. Other dopants weren't checked, nor the effects of vacancies.", "VASP's r²SCAN+rVV10 differs by 1% on 6 barriers (of 228 meV per formula unit on average).", "In undoped crystals, on 24 barriers (of 409 meV per formula unit on average), the differences from the RPA are 3% for r²SCAN+rVV10, 4% for r²SCAN, 8% for PBEsol, 4% for LDA and 2% for HSE06.", "The free path is searched twice, the second time harder, and the lower sound one is kept. ", "Our DFT code warns that the Berry phases' mesh is coarse, but 2×2×4 k-points changed 7 polarisations by 0.2% at most.", "Another quasi-random arrangement of the dopants changed 12 uniform barriers by 4% on average, and 19 meV per formula unit at most."], "starting_state": {"r²SCAN+rVV10": {"a_A": 3.268, "c_A": 4.98, "c_over_a": 1.524, "mean_u": 0.397, "least_and_most_buckling_of_a_column_A": [0.28, 0.62], "volume_per_cation_site_A3": 23.03, "by_element": {"Al": {"coordination": 4.0, "bond_A": 1.907, "bader_charge_e": 2.49}, "Sc": {"coordination": 4.0, "bond_A": 2.08, "bader_charge_e": 1.88}, "N": {"coordination": 3.8, "bond_A": 1.945, "bader_charge_e": -2.29}, "O": {"coordination": 3.5, "bond_A": 1.936, "bader_charge_e": -1.64}, "C": {"coordination": 3.9, "bond_A": 2.015, "bader_charge_e": -2.84}}}, "gap_eV": {"r²SCAN+rVV10": 2.92, "HSE06": 3.76}}, "uniform_reversal": {"by the layered hexagonal structure": {"motion": "Each buckled layer flattens, and buckles the other way.", "barrier_meV_per_formula_unit": {"r²SCAN+rVV10": 82.9, "r²SCAN": 92.2, "PBEsol": 52.7, "LDA": 46.1, "HSE06": 81.5}, "polarisation_uC_per_cm2": {"r²SCAN+rVV10": 107.1, "r²SCAN": 108.0, "PBEsol": 104.8, "LDA": 104.7}, "steepest_slope_as_a_field_there_and_back_MV_per_cm": {"r²SCAN+rVV10": [12.5, 11.0], "r²SCAN": [13.6, 12.1], "PBEsol": [8.9, 7.5], "LDA": [8.4, 6.8]}, "reversed_state's_energy_meV_per_formula_unit": {"r²SCAN+rVV10": 9.8, "r²SCAN": 9.8, "PBEsol": 8.8, "LDA": 8.9}, "r²SCAN+rVV10": {"anions'_mean_travel_against_the_cations_A": 1.021, "effective_charge_of_an_anion_over_that_travel_e": -3.02, "images": {"charge_switched_uC_per_cm2": [0.0, 7.2, 17.3, 31.7, 52.0, 79.1, 108.4, 135.5, 162.2, 182.2, 196.6, 206.6, 214.2], "energy_meV_per_formula_unit": [0.0, 5.6, 22.1, 47.4, 72.2, 82.3, 80.0, 81.7, 73.0, 51.6, 29.6, 15.1, 9.8], "largest_force_left_eV_per_A": 0.06}}, "top": {"r²SCAN+rVV10": {"a_A": 3.408, "c_A": 4.371, "c_over_a": 1.283, "mean_u": 0.4751, "least_and_most_buckling_of_a_column_A": [0.07, 0.13], "volume_per_cation_site_A3": 21.98, "by_element": {"Al": {"coordination": 4.3, "bond_A": 1.955, "bader_charge_e": 2.51}, "Sc": {"coordination": 4.7, "bond_A": 2.109, "bader_charge_e": 1.88}, "N": {"coordination": 4.3, "bond_A": 1.996, "bader_charge_e": -2.3}, "O": {"coordination": 3.5, "bond_A": 1.982, "bader_charge_e": -1.62}, "C": {"coordination": 4.8, "bond_A": 2.041, "bader_charge_e": -2.79}}}, "gap_eV": {"r²SCAN+rVV10": 1.64, "HSE06": 2.49}}}}, "lowest_free_path_found": {"search": "PET-MAD relaxed 10 paths, towards 1 reversed state. The one that was kept, by its r²SCAN+rVV10 top, began as the route by the layered hexagonal structure, taken by single columns. It has 18 high summits in PET-MAD, of which r²SCAN+rVV10 refined 1.", "barrier_meV_per_formula_unit": {"r²SCAN+rVV10": 65.7, "r²SCAN": 63.7, "HSE06": 62.5}, "r²SCAN+rVV10": {"barrier_eV_per_cell": 3.15, "barrier_over_the_lowest_uniform_one": 0.79, "columns_at_the_top": {"under a fifth of the way": 8, "on their way": 1, "over four fifths of the way": 15}}, "top": {"r²SCAN+rVV10": {"a_A": 3.289, "c_A": 4.961, "c_over_a": 1.508, "mean_u": 0.5276, "least_and_most_buckling_of_a_column_A": [-0.6, 0.58], "volume_per_cation_site_A3": 23.24, "by_element": {"Al": {"coordination": 3.9, "bond_A": 1.902, "bader_charge_e": 2.49}, "Sc": {"coordination": 4.0, "bond_A": 2.084, "bader_charge_e": 1.89}, "N": {"coordination": 3.7, "bond_A": 1.942, "bader_charge_e": -2.29}, "O": {"coordination": 3.6, "bond_A": 1.964, "bader_charge_e": -1.62}, "C": {"coordination": 4.1, "bond_A": 2.023, "bader_charge_e": -2.83}}}, "gap_eV": {"r²SCAN+rVV10": 2.82, "HSE06": 3.68}}}, "changes": {"from": "AlN with Sc on 33.3% of the cation sites, stress-free", "the barrier to uniform reversal by the layered hexagonal structure, in meV per formula unit": {"r²SCAN+rVV10": 1.1, "r²SCAN": 1.0, "PBEsol": 0.0, "LDA": 0.1, "HSE06": 1.2, "methods_agree_on_the_sign": "too close to tell"}, "the barrier on the lowest free path found, in meV per formula unit": {"r²SCAN+rVV10": 5.7, "r²SCAN": 5.6, "LDA": 1.4, "HSE06": 5.6, "methods_agree_on_the_sign": "too close to tell"}, "the polarisation that reverses by the layered hexagonal structure, in μC/cm²": {"r²SCAN+rVV10": -3.4, "r²SCAN": -3.3, "PBEsol": -3.6, "LDA": -3.9, "methods_agree_on_the_sign": "yes"}}, "r²SCAN+rVV10_structure_at_the_top_by_the_layered_hexagonal_structure": {"cell_A": [[10.223, 0.0, 0.0], [0.0, 11.805, 0.0], [0.0, 0.0, 8.743]], "fractional_positions": {"Al": "0.9959 0.0123 0.9837; 0.1624 0.2475 0.9810; 0.9979 0.1634 0.2353; 0.9931 0.0079 0.4791; 0.1578 0.2510 0.4807; 0.9953 0.1695 0.7269; 0.1606 0.4141 0.7311; 0.9944 0.6713 0.2393; 0.1587 0.9246 0.2135; 0.9923 0.4970 0.4867; 0.9934 0.6677 0.7209; 0.1573 0.9236 0.7486; 0.3305 0.1659 0.2367; 0.5037 0.4107 0.2389; 0.5069 0.2467 0.4805; 0.3377 0.4965 0.9838; 0.5061 0.7455 0.9748; 0.5070 0.9176 0.2399; 0.5115 0.7495 0.4877; 0.5075 0.9118 0.7222; 0.8340 0.2465 0.9805; 0.6697 0.1607 0.2382; 0.6729 0.9990 0.4860; 0.8326 0.2471 0.4823; 0.6736 0.1642 0.7261; 0.8323 0.4118 0.7297; 0.6643 0.4976 0.9797; 0.8372 0.9204 0.2403; 0.6731 0.4989 0.4841; 0.8301 0.7522 0.4867; 0.6737 0.6652 0.7312; 0.8394 0.9215 0.7218", "Sc": "0.1628 0.4130 0.2255; 0.9961 0.4986 0.9694; 0.1606 0.7534 0.9794; 0.1570 0.7571 0.4786; 0.3381 0.9975 0.9823; 0.5030 0.2507 0.9851; 0.3351 0.9977 0.4740; 0.3277 0.1684 0.7231; 0.5068 0.4160 0.7247; 0.3389 0.6726 0.2281; 0.3320 0.4951 0.4761; 0.3352 0.6694 0.7297; 0.6711 0.9986 0.9761; 0.8300 0.4103 0.2299; 0.8330 0.7571 0.9733; 0.6710 0.6655 0.2298", "N": "0.9958 0.0036 0.2242; 0.1613 0.2374 0.2194; 0.9964 0.1677 0.4687; 0.1503 0.4122 0.4698; 0.0016 0.0065 0.7101; 0.1496 0.2552 0.7141; 0.9981 0.1714 0.9657; 0.1756 0.4105 0.9650; 0.9946 0.5137 0.2193; 0.1513 0.7596 0.2229; 0.9863 0.6605 0.4773; 0.9968 0.4989 0.7148; 0.1525 0.7623 0.7180; 0.9963 0.6667 0.9546; 0.1499 0.9287 0.9719; 0.5032 0.2457 0.2302; 0.3305 0.1799 0.4689; 0.5147 0.4107 0.4683; 0.3284 0.9856 0.7158; 0.5135 0.2414 0.7111; 0.3232 0.1731 0.9680; 0.5013 0.4245 0.9701; 0.3441 0.4926 0.2190; 0.5081 0.7613 0.2161; 0.3417 0.6764 0.4704; 0.5175 0.9103 0.4800; 0.3218 0.4936 0.7182; 0.5160 0.7487 0.7165; 0.3418 0.6616 0.9710; 0.5062 0.9017 0.9534; 0.6713 0.9976 0.2277; 0.8336 0.2350 0.2205; 0.6706 0.1627 0.4692; 0.8325 0.4117 0.4749; 0.6730 0.0009 0.7116; 0.8331 0.2482 0.7136; 0.6781 0.1696 0.9662; 0.8205 0.4071 0.9617; 0.6574 0.4922 0.2187; 0.8436 0.7612 0.2247; 0.6712 0.6639 0.4740; 0.8376 0.9178 0.4746; 0.6818 0.5053 0.7153; 0.8322 0.7551 0.7120; 0.6622 0.6581 0.9630; 0.8487 0.9275 0.9595", "O": "0.1456 0.9292 0.4606", "C": "0.3356 0.9960 0.2249"}}, "run_times": ["one route's r²SCAN+rVV10 relaxations and elastic bands in our DFT code, with starts and steps from PET-MAD (96 atoms): 602 s on 8 vCPUs (AMD EPYC 9755).", "a search for paths with PET-MAD, and its r²SCAN+rVV10 saddles in our DFT code, 2 runs (96 atoms): 2,613 to 6,706 s each on 16 vCPUs (AMD EPYC 9755, Intel Xeon Platinum 8488C).", "r²SCAN+rVV10 single points in our DFT code, with a search for lower electronic states and Bader charges (96 atoms): 913 s on 8 vCPUs (AMD EPYC 9755).", "the phases, bands and saddle relaxed again in r²SCAN, in our DFT code, with steps from PET-MAD (96 atoms): 827 s on 8 vCPUs (AMD EPYC 9755).", "r²SCAN single points in our DFT code, with a search for lower electronic states (96 atoms): 373 s on 8 vCPUs (AMD EPYC 9755).", "the phases, bands and saddle relaxed again in PBEsol, in our DFT code, with steps from PET-MAD (96 atoms): 445 s on 8 vCPUs (AMD EPYC 9755).", "PBEsol single points in our DFT code, with a search for lower electronic states (96 atoms): 93 s on 8 vCPUs (AMD EPYC 9755).", "the phases, bands and saddle relaxed again in LDA, in our DFT code, with steps from PET-MAD (96 atoms): 752 s on 8 vCPUs (AMD EPYC 9755).", "LDA single points in our DFT code, with a search for lower electronic states (96 atoms): 115 s on 8 vCPUs (AMD EPYC 9755).", "HSE06 single points in our DFT code, with a search for lower electronic states (96 atoms): 37 s on one H100.", "r²SCAN+rVV10 single points in our DFT code, with a search for lower electronic states and Berry phases (96 atoms): 502 s on 8 vCPUs (AMD EPYC 9755).", "r²SCAN single points in our DFT code, with a search for lower electronic states and Berry phases (96 atoms): 515 s on 8 vCPUs (AMD EPYC 9755).", "PBEsol single points in our DFT code, with a search for lower electronic states and Berry phases (96 atoms): 124 s on 8 vCPUs (AMD EPYC 9755).", "LDA single points in our DFT code, with a search for lower electronic states and Berry phases (96 atoms): 138 s on 8 vCPUs (AMD EPYC 9755)."]}